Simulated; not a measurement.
{"formula": "CrBrCl2", "space_group": "C2/m", "property": "magnetic ground state among collinear orders", "method": {"name": "r²SCAN+U+rVV10 (U = 1 eV on Cr)", "program": "dft", "known_error": "On oxides and halides with a U in our tests, it told rightly whether a magnet has a net moment or is an antiferromagnet in 158 of 184, missed measured ordered moments by 0.3 μB on average, and gave an order to 10 of 11 that really have none. Its competing phases and elements may have used any of our builds. Put on one zero, their energies agreed within 0.13 meV per atom in nine of ten, but about one magnetic run in fifty ended in another state."}, "notes": ["The moments are spins alone, and a site's is that within a sphere whose radius is about 0.4 of its atom's shortest bond.", "In our tests on five chlorides and bromides, the gap in r²SCAN with a U was up to 1.5 eV too narrow."], "caution": "Some of these results are doubtful; see the notes after them.", "values": {"magnetic_order": "ferromagnetic", "kind_of_order_is_decided_in_this_method": false, "net_moment_μB_per_formula_unit": 3.0, "magnetisation_T": 0.37, "site_moments_μB": {"Cr": 2.77, "Br": -0.05}, "list_of_orders": [{"order": "parallel spins", "energy_meV_per_magnetic_atom": 0}, {"order": "spins opposed in none of the Cr–Cr pairs at 3.47 Å, none at 3.65 Å, 1/3 at 6.15 Å and none at 7.09 Å", "energy_meV_per_magnetic_atom": 0.0}, {"order": "spins opposed in half of the Cr–Cr pairs at 3.47 Å, none at 3.65 Å, 2/3 at 6.15 Å and all at 7.09 Å", "energy_meV_per_magnetic_atom": 5.4}, {"order": "spins opposed in half of the Cr–Cr pairs at 3.47 Å, none at 3.65 Å, 1/3 at 6.15 Å and all at 7.09 Å", "energy_meV_per_magnetic_atom": 5.5}, {"order": "spins opposed in all of the Cr–Cr pairs at 3.47 Å, none at 3.65 Å, all at 6.15 Å and none at 7.09 Å", "energy_meV_per_magnetic_atom": 10.7}]}, "structure": {"cell": {"a": 6.014, "b": 10.738, "c": 6.15, "beta": 107.13}, "sites": [["Cr", "4g", 0, 0.1697, 0], ["Br", "4i", 0.227, 0, 0.2457], ["Cl", "8j", 0.2467, 0.3209, 0.227]], "relaxed_in": "r²SCAN+U+rVV10 (U = 1 eV on Cr)", "starting_structure": "a calculated one, made by putting other elements into a structure from the Materials Project or the Crystallography Open Database and relaxing it with the learned potential PET-OMat"}, "ground_state": {"method": "r²SCAN+U+rVV10", "program": "dft", "energy_above_hull_meV_per_atom": 1}, "notes_on_the_results": {"notes": ["By their coarse meshes of k-points, the list's energies can be several meV off.", "The magnetic order is undecided, since the lowest states are too close to rank with confidence. One of them has opposed spins and no net moment, and the values are for another.", "This is the lowest state found from 19 collinear starts. The list's distances and energies, per Cr, are from rougher runs with fewer k-points, on the structure relaxed from parallel spins. With the full k-points, and relaxed only where that promised a gain, the best other state lies within 0.1 meV per Cr of it. The gap depends on the order: in r²SCAN+U+rVV10 and on the same k-points, another state, with opposed spins and no net moment, has a gap that is 0.29 eV wider. The list leaves out further states, from +5.6 up."]}}